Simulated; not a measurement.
{"formula": "ZnCr4Se8", "space_group": "F-43m", "property": "plasma frequency and Fermi velocity", "method": {"name": "r²SCAN", "program": "The DFT code and BoltzTraP2 26.3.1", "known_error": "In our tests on 28 metals, its plasma frequencies missed the measured ones by 13% in the median and were mostly too high, most of all in the magnets Fe and FeSn, at 1.7 and 2.6 times the measured."}, "notes": ["BoltzTraP2 interpolated the bands from 84 irreducible k-points. The sums over the Fermi surface are at 300 K, without spin–orbit coupling. The plasma frequency is Drude's, unscreened. All electrons are taken to have one mean free path λ, which isn't calculated. Correlations that make electrons heavier are left out.", "These are the figures of the magnetic order that is given, and can change much with that order.", "The remaining notes are on the crystal's structure and ground state.", "Without a U, r²SCAN can turn an insulating sulfide or selenide with moments into a metal, as r²SCAN did GaV₄S₈ in our tests, though most such metals had no gap in HSE06 either.", "r²SCAN can give a metal moments that are too large, or that the real one lacks, and can choose the wrong order."], "caution": "Some of these results are doubtful; see the notes after them.", "values": {"plasma_frequency_eV": 0.73, "rms_fermi_velocity_1e5_m_per_s": 1.88, "resistivity_times_mean_free_path_1e-16_ohm_m2": 238, "spin_polarisation_of_current_percent": 71}, "structure": {"cell": {"a": 10.33}, "sites": [["Zn", "4a", 0, 0, 0], ["Cr", "16e", 0.3821, 0.3821, 0.3821], ["Se", "16e", 0.1348, 0.1348, 0.1348], ["Se", "16e", 0.6223, 0.6223, 0.6223]], "relaxed_in": "r²SCAN", "starting_structure": "a calculated one from the Alexandria database"}, "ground_state": {"method": "r²SCAN", "program": "dft", "energy_above_hull_meV_per_atom": 22, "magnetic_order": "ferromagnetic"}, "notes_on_the_results": {"notes": ["The mean plasma frequency is 0.68 eV for the majority spin and 0.28 eV for the minority spin, which add in squares. In these sums the two spins have 0.10 and 0.02 states per eV and atom, with root-mean-square velocities of 1.90 and 1.73 × 10⁵ m/s. With one relaxation time, the current's spin polarisation is 71%, in favour of the majority spin.", "In this method it has few carriers, whose number rests on a slight overlap of the bands, so these figures are only rough."]}, "run_times": {"this_property": ["r²SCAN single point with band energies, 5 runs (13 atoms, 7×7×7 k-mesh, spin-polarised): from 19 s (bands at 20 k-points) to 2.0 min (bands at 320 k-points) on 16 vCPUs (AMD EPYC), summing to 4.7 min.", "BoltzTraP2, band interpolation and Boltzmann transport, 3 runs (13 atoms, 8 bands): from 3 s (35 irreducible k-points) to 4 s (20 irreducible k-points) on 4 vCPUs (Intel Xeon), summing to 10 s.", "Together these used 76 vCPU-minutes."]}}